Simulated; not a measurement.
{"formula": "Sr2Bi2O5", "space_group": "P2_1/m", "property": "dielectric response", "method": {"name": "r²SCAN perturbation theory, at 0 K", "program": "dft", "known_error": "In our tests of r²SCAN on salts of Pb or Bi, without spin–orbit coupling, the static permittivity was typically 17% from the measured one and up to 68% (12 crystals), and no electronic permittivity under 10 was compared with a measurement."}, "notes": ["The indices and the reflectance, at normal incidence, hold well below the gap and above the vibrations, and the polarisability is by Clausius and Mossotti's relation. A single permittivity is a mean over directions, and the single index and the reflectance follow from the mean electronic permittivity. The principal indices are listed lowest first, and the birefringence is their spread.", "Tensors have x along a and y in the plane of a and b, and a Born tensor is that of the atom at its site's listed position, with a row for each direction of the field. An element's sites are numbered in the structure's order.", "The listed frequencies are harmonic, at Γ and transverse, with each degenerate set given once. Stability away from Γ wasn't calculated."], "structure": {"cell": {"a": 7.433, "b": 6.186, "c": 7.666, "beta": 104.49}, "sites": [["Sr", "2e", 0.1058, 0.25, 0.1495], ["Sr", "2e", 0.1325, 0.25, 0.6579], ["Bi", "2e", 0.617, 0.25, 0.0364], ["Bi", "2e", 0.6333, 0.25, 0.5256], ["O", "2e", 0.5162, 0.25, 0.7518], ["O", "4f", 0.1719, 0.5106, 0.4091], ["O", "4f", 0.1865, 0.5106, 0.9276]], "relaxed_in": "r²SCAN", "starting_structure": "a calculated one from the Materials Project"}, "values": {"static_permittivity": 9.37, "electronic_permittivity": 4.13, "ionic_permittivity": 5.24, "refractive_index": 2.03, "principal_refractive_indices": [1.949, 2.026, 2.115], "birefringence": 0.166, "reflectance_below_the_gap": 0.116, "electronic_polarisability_Å3_per_formula_unit": 20.8, "static_permittivity_tensor": [[8.98, 0, 0.07], [0, 10.5, 0], [0.07, 0, 8.65]], "electronic_permittivity_tensor": [[3.84, 0, -0.16], [0, 4.1, 0], [-0.16, 0, 4.43]], "born_charges_e": [{"site": "Sr1", "mean": 2.57, "tensor": [[2.6, 0, 0.08], [0, 2.76, 0], [0.1, 0, 2.37]]}, {"site": "Sr2", "mean": 2.59, "tensor": [[2.73, 0, 0.06], [0, 2.56, 0], [0.02, 0, 2.47]]}, {"site": "Bi1", "mean": 2.73, "tensor": [[2.21, 0, 0.24], [0, 3.1, 0], [0.67, 0, 2.87]]}, {"site": "Bi2", "mean": 2.64, "tensor": [[2.72, 0, -0.3], [0, 2.99, 0], [-0.7, 0, 2.21]]}, {"site": "O1", "mean": -2.39, "tensor": [[-1.69, 0, 0.79], [0, -1.22, 0], [0.81, 0, -4.27]]}, {"site": "O2", "mean": -2.02, "tensor": [[-2.1, -0.44, -0.31], [-0.83, -2.52, -0.38], [-0.11, 0.07, -1.43]]}, {"site": "O3", "mean": -2.05, "tensor": [[-2.19, -0.29, -0.13], [-0.87, -2.58, -0.08], [-0.34, -0.29, -1.4]]}], "infrared_active_frequencies_cm-1": [65, 68, 87, 103, 123, 123, 146, 150, 158, 182, 185, 208, 225, 253, 276, 285, 319, 347, 364, 521, 525, 545, 615, 624], "permittivity_that_each_adds": [0.0, 0.01, 0.13, 0.31, 0.0, 0.03, 0.21, 0.09, 0.52, 0.03, 0.73, 0.37, 0.0, 0.76, 0.01, 0.26, 0.46, 0.1, 0.01, 0.58, 0.39, 0.01, 0.09, 0.13], "other_optical_frequencies_cm-1": [42, 64, 71, 89, 89, 113, 126, 127, 131, 133, 141, 174, 181, 190, 216, 250, 254, 274, 278, 319, 330, 378, 534, 549, 557, 633, 652], "highest_polar_longitudinal_frequency_cm-1": 668}, "ground_state": {"method": "r²SCAN", "program": "dft", "energy_above_hull_meV_per_atom": 0, "magnetic_order": "none"}, "notes_on_the_results": {"notes": ["Of the 5.24 that the ions add to the mean permittivity, 0.76 comes from the vibration at 253 cm⁻¹ (kinetic energy 83% O and 16% Sr), 0.73 from that at 185 cm⁻¹ (83% O and 17% Sr) and 0.58 from that at 521 cm⁻¹ (93% O). The lowest vibration that adds 0.1 or more is at 87 cm⁻¹ (58% Sr and 33% Bi), and adds 0.13. The polar vibrations' mean frequency, weighted by what each adds and taken over inverse squares, is 194 cm⁻¹.", "The lowest optical vibration's kinetic energy is 93% Bi, and the highest one's 95% O.", "The structure's symmetry forbids piezoelectricity.", "The remaining notes are on the crystal's structure and ground state.", "Without spin–orbit coupling, a wide gap in r²SCAN of an oxide of Bi is typically within about 10% of the measured edge of absorption."]}, "run_times": {"this_property": ["r²SCAN DFPT Γ-point phonons, permittivity and Born charges with their ground state (18 atoms, 48 k-points, further k-points of its own for the field's response): 92 s on 16 vCPUs (AMD EPYC)."]}}